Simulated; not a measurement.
{"formula": "ZrNb3Rh6", "space_group": "P2_1/m", "property": "orbital make-up of the electronic states", "method": {"name": "r²SCAN, with Löwdin's projections of the states", "program": "our DFT code", "known_error": "In our tests on 61 crystals, our DFT code and VASP agreed within 0.05 eV on a centre and 1 point on a share nine times in ten, but another choice of orbitals often changes a share by 10 to 60% of itself, and typically moves a centre by 0.1 eV, or by 0.3 for an early metal's d and 0.7 for a metal's p."}, "notes": ["Our DFT code projects the states on free atoms' orbitals, made orthogonal by Löwdin's method, and our own script averages over energy, so counts and shares are approximate.", "A shell's centre is the mean energy of the middle 80% of its filled states, over all its element's atoms, and its marks are the means around their 10% and 90% points. Its count includes its share of the bonds, so a formally empty shell has one too.", "Energies are from the Fermi level, and states are counted down to −12 eV, or −17 for Zr 4d and Nb 4d. A shell may have gaps between its marks, so its centre is a mean and needn't be a level. Weight in a distant band can pull a mark far out, and the centre too.", "Densities of states are of both spins, and are converged to about 5%, except beside narrow peaks and in dips. Those at the Fermi level are averaged over about 0.1 eV, so beside a steep edge they take in its tail.", "The rest of the states lies in shells that aren't named, such as most elements' outer s, or in no orbital, as between the atoms. Most metals' empty p shells aren't projected on, so their neighbours' counts and shares take in part of that weight."], "structure": {"cell": {"a": 8.637, "b": 3.98, "c": 9.062, "beta": 92.06}, "sites": [["Zr", "2e", 0.059, 0.25, 0.3761], ["Nb", "2e", 0.2474, 0.25, 0.021], ["Nb", "2e", 0.4407, 0.25, 0.592], ["Nb", "2e", 0.6538, 0.25, 0.2052], ["Rh", "2e", 0.1493, 0.25, 0.7053], ["Rh", "2e", 0.361, 0.25, 0.2975], ["Rh", "2e", 0.542, 0.25, 0.8994], ["Rh", "2e", 0.7542, 0.25, 0.5063], ["Rh", "2e", 0.843, 0.25, 0.8077], ["Rh", "2e", 0.9399, 0.25, 0.0935]], "relaxed_in": "r²SCAN", "starting_structure": "a calculated one from the Alexandria database"}, "values": {"filled_shells": {"Zr 4d": {"electrons_per_atom": 2.9, "centre_eV": -2.92, "lower_mark_eV": -5.0, "upper_mark_eV": -0.7}, "Nb 4d": {"electrons_per_atom": 4.1, "centre_eV": -2.71, "lower_mark_eV": -4.9, "upper_mark_eV": -0.4}, "Rh 4d": {"electrons_per_atom": 8.2, "centre_eV": -2.95, "lower_mark_eV": -4.8, "upper_mark_eV": -1.1}}, "states_at_the_fermi_level_per_eV_per_atom": 0.68, "mean_states_per_eV_per_atom_in_ranges_from_the_fermi_level": {"−1.5 to 0 eV": 0.95, "−0.3 to 0 eV": 0.76, "0 to 0.3 eV": 0.64, "0 to 1.5 eV": 0.73}, "shares_at_the_fermi_level_percent": {"Rh 4d": 44, "Nb 4d": 37, "Zr 4d": 6, "the rest": 13}, "states_at_the_fermi_level_per_eV_per_atom_of_its_element": {"Zr 4d": 0.43, "Nb 4d": 0.83, "Rh 4d": 0.5}}, "ground_state": {"method": "r²SCAN", "program": "our DFT code", "energy_above_hull_meV_per_atom": 35, "magnetic_order": "none"}, "notes_on_the_results": {"notes": ["Within 1.5 eV of the Fermi level the density of states, per eV and atom and averaged over about 0.1 eV, is highest (1.20) at the lower end of that range. Within 1.5 eV of the Fermi level it is lowest (0.62) at +0.75 eV."]}, "run_times": {"this_property": ["Our DFT code, r²SCAN single point with density of states (20 atoms, 144 k-points, 1,088-point k-mesh for the density of states): 3.2 min on 16 vCPUs (Intel Xeon)."]}}